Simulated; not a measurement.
{"formula": "Ba3ScU2O9", "space_group": "Cm", "property": "electric field gradients and quadrupole couplings", "method": {"name": "r²SCAN+U (U = 1 eV on uranium)", "program": "dft", "known_error": "In our tests on 74 crystals, none a known magnet or with a U, 83 quadrupole couplings lay typically 10% from the measured ones, but small ones can be far off, and in four salts with nearly degenerate d orbitals Fe's Mössbauer splittings were mostly 1.6 to 3 times too large."}, "notes": ["The gradients are for atoms at rest. Vzz is the tensor's principal value of largest size. A coupling is the size of eQVzz/h, for the isotope's tabulated quadrupole moment Q (Stone, IAEA, INDC(NDS)-0833, 2021). A site's number counts its element's sites in the structure's order.", "Spin–orbit coupling is left out, which can move the gradients at and beside U. In our tests it moved some heavy elements' by next to nothing, and Bi's in Bi₂Se₃ by over half.", "The gradients are those of the magnetic state, whose order, uneven filling of the orbitals or slight distortion can give a site a gradient or an asymmetry that the structure's symmetry forbids. Where it makes a site's atoms differ, the largest is given. An NQR line leaves out the hyperfine field of that order, which would split it.", "The remaining notes are on the crystal's structure and ground state.", "The ground state's moments on uranium are the spins alone, without the orbital moments that spin–orbit coupling brings. The real moments on uranium, and their order, may be quite different, or they may vanish.", "In our tests on UO₂, CeO₂ and CeF₃, the gap in r²SCAN+U was about 1 to 3 eV too narrow (against the measured gaps in Chen and Kaltsoyannis, J. Phys. Chem. C 126, 11426, 2022; Lukens et al., Chemical Science, 2023; and Itoh et al., Journal of Luminescence, 2009).", "With spin–orbit coupling a gap in r²SCAN+U is usually too narrow, so it needn't be nearer the real one than the gap without.", "r²SCAN+U can choose the wrong magnetic order, or give one to a crystal that really has none.", "With a U, an order of the f orbitals can distort a crystal far more than it really does."], "caution": "Some of these results are doubtful; see the notes after them.", "structure": {"cell": {"a": 10.563, "b": 6.109, "c": 7.526, "beta": 90.29}, "sites": [["Ba", "2a", 0, 0, 0], ["Ba", "2a", 0.331, 0, 0.6574], ["Ba", "2a", 0.664, 0, 0.3171], ["Sc", "2a", 0.3304, 0, 0.1548], ["U", "2a", 0.661, 0, 0.8369], ["U", "2a", 0.9985, 0, 0.4802], ["O", "2a", 0.174, 0, 0.3406], ["O", "2a", 0.4763, 0, 0.9759], ["O", "2a", 0.8278, 0, 0.6356], ["O", "4b", 0.0748, 0.2446, 0.6573], ["O", "4b", 0.2349, 0.244, 0.0093], ["O", "4b", 0.4239, 0.2478, 0.3112]], "relaxed_in": "r²SCAN+U (U = 1 eV on uranium)", "starting_structure": "a calculated one from the Alexandria database"}, "values": {"sites": {"Ba1": {"Vzz_1e21_V_per_m2": 5.03, "asymmetry": 0.19, "isotope": "137Ba", "quadrupole_coupling_size_MHz": 28.7, "highest_NQR_line_MHz": 14.4}, "Ba2": {"Vzz_1e21_V_per_m2": -9.05, "asymmetry": 0.05, "isotope": "137Ba", "quadrupole_coupling_size_MHz": 51.6, "highest_NQR_line_MHz": 25.8}, "Ba3": {"Vzz_1e21_V_per_m2": -1.06, "asymmetry": 0.97, "isotope": "137Ba", "quadrupole_coupling_size_MHz": 6.07, "highest_NQR_line_MHz": 3.48}, "Sc": {"Vzz_1e21_V_per_m2": -0.89, "asymmetry": 0.15, "Vzz_axis": "towards a neighbouring O", "isotope": "45Sc", "quadrupole_coupling_size_MHz": 4.73, "highest_NQR_line_MHz": 1.01}, "U1": {"Vzz_1e21_V_per_m2": null}, "U2": {"Vzz_1e21_V_per_m2": null}, "O1": {"Vzz_1e21_V_per_m2": -0.77, "asymmetry": 0.14, "isotope": "17O", "quadrupole_coupling_size_MHz": 0.48, "highest_NQR_line_MHz": 0.143}, "O2": {"Vzz_1e21_V_per_m2": -1.96, "asymmetry": 0.5, "isotope": "17O", "quadrupole_coupling_size_MHz": 1.21, "highest_NQR_line_MHz": 0.348}, "O3": {"Vzz_1e21_V_per_m2": -1.25, "asymmetry": 0.41, "isotope": "17O", "quadrupole_coupling_size_MHz": 0.771, "highest_NQR_line_MHz": 0.224}, "O4": {"Vzz_1e21_V_per_m2": -0.92, "asymmetry": 0.55, "isotope": "17O", "quadrupole_coupling_size_MHz": 0.57, "highest_NQR_line_MHz": 0.163}, "O5": {"Vzz_1e21_V_per_m2": -2.05, "asymmetry": 0.14, "isotope": "17O", "quadrupole_coupling_size_MHz": 1.27, "highest_NQR_line_MHz": 0.379}, "O6": {"Vzz_1e21_V_per_m2": -0.91, "asymmetry": 0.2, "isotope": "17O", "quadrupole_coupling_size_MHz": 0.561, "highest_NQR_line_MHz": 0.167}}}, "ground_state": {"method": "r²SCAN+U", "program": "dft", "energy_above_hull_meV_per_atom": 26, "magnetic_order": "ferromagnetic", "kind_of_order_is_decided_in_this_method": false}, "notes_on_the_results": {"notes": ["In 10²¹ V/m², Vzz comes out as −12.5 (asymmetry 0.46) at U1 and −1.72 (asymmetry 0.64) at U2. That isn't given as a value, since the f shell may be partly filled, and this calculation can't be relied on for which of its orbitals are filled.", "Where the asymmetry is near 1, Vzz's sign and axis say little.", "The remaining notes are on the crystal's structure and ground state.", "The crystal's relaxation began in space group P-3m1 with 15 atoms in the primitive cell, and didn't keep that symmetry.", "The magnetic order is undecided, since an order that lay near or below parallel spins in rougher runs has no final run on this structure.", "The electrons with a U may settle in several states, and this is the lowest that a search found in this cell."]}, "run_times": {"this_property": ["r²SCAN+U single point with electric field gradients (15 atoms, 144 k-points, spin-polarised): 94 s on 16 vCPUs (Intel Xeon)."]}}